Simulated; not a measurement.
{"series": "Core levels after adsorption of Ta(NMe2)5 on β-Si₃N₄(0001)", "what_changes": "how the surface is ended", "about": "These values are gathered from the members' own records, and the series may have further members that aren't given here. A pair of members is compared in the methods that have both. The methods disagree on it if two put it in opposite orders, each by more than any stated margin, and it's otherwise too close to tell if one is within that margin. Signs are counted likewise. A percentage is null where the mean size is within the margin. Agreement between methods doesn't show that they're right.", "quantities": [{"quantity": "Ta 4f7/2 binding energy from the clean face's vacuum level, in eV", "methods_and_checks": ["Plane-wave PAW DFT in VASP 6.6.1, as the difference of total energies with and without a core hole, corrected on a surface for the hole's periodic images. Each functional takes the same structure, which r²SCAN+rVV10 in our DFT code relaxed, mostly from a learned potential's proposal. Each element's binding energies are tied to one measured line, so the functionals' agreement on their size shows little, and it's their changes between members that test them. The runs have a frozen core, and on our test molecules r²SCAN's 2p shifts of Al, Si, P and S were on average 6 to 7% larger than all-electron PySCF's, by up to 0.6 eV, and some metals' were off by as large a share or more. A small shift whose initial- and final-state parts nearly cancel can be off by a larger one. A member with unlike atoms of an element gives the sort that its note names. Unless the quantity names an element, that atom can be of another element from one member to the next, as the one that binds comes first. Outside metals each face has its own zero, its vacuum level, so a change of binding energy between faces includes that of their potentials, and spectra wouldn't show it as it stands. Members can differ in their site and coverage, and their own records have the known errors."], "members": [{"member": "bare β-Si₃N₄(0001)", "note": "4f7/2 of Ta in Ta(NMe2)5, bonded to 5 N, and to N of the surface; its own record has a doubt; its sort is unchecked against measurements. Its energy was slow to settle, probably as electrons drifted into a level that the hole pulls down, so every functional's value may include some or all of that transfer.", "r²SCAN": 31.41, "HSE06": 31.43, "PBEsol": 30.9}, {"member": "β-Si₃N₄(0001) with 6.0 NH₂ and 6.0 NH per nm²", "note": "4f7/2 of Ta in Ta(NMe2)5 (which has no bond to the surface), bonded to 5 N; its sort is unchecked against measurements", "r²SCAN": 28.63, "HSE06": 28.59, "PBEsol": 28.12}], "agreement": {"margin": 0.1, "all methods": {"on_each_member's_sign": {"agree": 2, "disagree": 0}, "on_each_pair's_order": {"agree": 1, "disagree": 0}}, "HSE06 against r²SCAN": {"on_each_member's_sign": {"agree": 2, "disagree": 0}, "on_each_pair's_order": {"agree": 1, "disagree": 0}, "mean_difference": -0.01, "mean_absolute_difference_as_percent_of_the_mean_size": 0.1, "mean_absolute_difference_in_changes_between_members_as_percent_of_their_mean_size": 2.2}, "PBEsol against r²SCAN": {"on_each_member's_sign": {"agree": 2, "disagree": 0}, "on_each_pair's_order": {"agree": 1, "disagree": 0}, "mean_difference": -0.51, "mean_absolute_difference_as_percent_of_the_mean_size": 1.7, "mean_absolute_difference_in_changes_between_members_as_percent_of_their_mean_size": 0.0}}}, {"quantity": "shift from free Ta(NMe2)5's Ta bonded to 5 N, in eV", "methods_and_checks": ["Plane-wave PAW DFT in VASP 6.6.1, as the difference of total energies with and without a core hole, corrected on a surface for the hole's periodic images. Each functional takes the same structure, which r²SCAN+rVV10 in our DFT code relaxed, mostly from a learned potential's proposal. Each element's binding energies are tied to one measured line, so the functionals' agreement on their size shows little, and it's their changes between members that test them. The runs have a frozen core, and on our test molecules r²SCAN's 2p shifts of Al, Si, P and S were on average 6 to 7% larger than all-electron PySCF's, by up to 0.6 eV, and some metals' were off by as large a share or more. A small shift whose initial- and final-state parts nearly cancel can be off by a larger one. A member with unlike atoms of an element gives the sort that its note names. Unless the quantity names an element, that atom can be of another element from one member to the next, as the one that binds comes first. Outside metals each face has its own zero, its vacuum level, so a change of binding energy between faces includes that of their potentials, and spectra wouldn't show it as it stands. Members can differ in their site and coverage, and their own records have the known errors."], "members": [{"member": "bare β-Si₃N₄(0001)", "note": "4f7/2 of Ta in Ta(NMe2)5, bonded to 5 N, and to N of the surface; counted from free Ta(NMe2)5's Ta bonded to 5 N; its own record has a doubt; its sort is unchecked against measurements. Its energy was slow to settle, probably as electrons drifted into a level that the hole pulls down, so every functional's value may include some or all of that transfer.", "r²SCAN": 2.04, "HSE06": 2.09, "PBEsol": 2.0}, {"member": "β-Si₃N₄(0001) with 6.0 NH₂ and 6.0 NH per nm²", "note": "4f7/2 of Ta in Ta(NMe2)5 (which has no bond to the surface), bonded to 5 N; counted from free Ta(NMe2)5's Ta bonded to 5 N; its sort is unchecked against measurements", "r²SCAN": -0.74, "HSE06": -0.75, "PBEsol": -0.78}], "agreement": {"margin": 0.1, "all methods": {"on_each_member's_sign": {"agree": 2, "disagree": 0}, "on_each_pair's_order": {"agree": 1, "disagree": 0}}, "HSE06 against r²SCAN": {"on_each_member's_sign": {"agree": 2, "disagree": 0}, "on_each_pair's_order": {"agree": 1, "disagree": 0}, "mean_difference": 0.02, "mean_absolute_difference_as_percent_of_the_mean_size": 2.2, "mean_absolute_difference_in_changes_between_members_as_percent_of_their_mean_size": 2.2}, "PBEsol against r²SCAN": {"on_each_member's_sign": {"agree": 2, "disagree": 0}, "on_each_pair's_order": {"agree": 1, "disagree": 0}, "mean_difference": -0.04, "mean_absolute_difference_as_percent_of_the_mean_size": 2.9, "mean_absolute_difference_in_changes_between_members_as_percent_of_their_mean_size": 0.0}}}, {"quantity": "N 1s binding energy from the clean face's vacuum level, in eV", "methods_and_checks": ["Plane-wave PAW DFT in VASP 6.6.1, as the difference of total energies with and without a core hole, corrected on a surface for the hole's periodic images. Each functional takes the same structure, which r²SCAN+rVV10 in our DFT code relaxed, mostly from a learned potential's proposal. Each element's binding energies are tied to one measured line, so the functionals' agreement on their size shows little, and it's their changes between members that test them. The runs have a frozen core, and on our test molecules r²SCAN's 2p shifts of Al, Si, P and S were on average 6 to 7% larger than all-electron PySCF's, by up to 0.6 eV, and some metals' were off by as large a share or more. A small shift whose initial- and final-state parts nearly cancel can be off by a larger one. A member with unlike atoms of an element gives the sort that its note names. Unless the quantity names an element, that atom can be of another element from one member to the next, as the one that binds comes first. Outside metals each face has its own zero, its vacuum level, so a change of binding energy between faces includes that of their potentials, and spectra wouldn't show it as it stands. Members can differ in their site and coverage, and their own records have the known errors."], "members": [{"member": "bare β-Si₃N₄(0001)", "note": "1s of N in Ta(NMe2)5, bonded to 2 C and Ta, and to Si of the surface; the mean of 1 at 404.89 and 1 at 405.38 in r²SCAN; its sort is unchecked against measurements", "r²SCAN": 405.14, "HSE06": 405.21, "PBEsol": 405.26}, {"member": "β-Si₃N₄(0001) with 6.0 NH₂ and 6.0 NH per nm²", "note": "1s of N in Ta(NMe2)5 (which has no bond to the surface), bonded to 2 C and Ta; the mean of 4 at 401.96 and 1 at 402.36 in r²SCAN; its sort is unchecked against measurements", "r²SCAN": 402.04, "HSE06": 402.08, "PBEsol": 402.17}], "agreement": {"margin": 0.1, "all methods": {"on_each_member's_sign": {"agree": 2, "disagree": 0}, "on_each_pair's_order": {"agree": 1, "disagree": 0}}, "HSE06 against r²SCAN": {"on_each_member's_sign": {"agree": 2, "disagree": 0}, "on_each_pair's_order": {"agree": 1, "disagree": 0}, "mean_difference": 0.055, "mean_absolute_difference_as_percent_of_the_mean_size": 0.0, "mean_absolute_difference_in_changes_between_members_as_percent_of_their_mean_size": 1.0}, "PBEsol against r²SCAN": {"on_each_member's_sign": {"agree": 2, "disagree": 0}, "on_each_pair's_order": {"agree": 1, "disagree": 0}, "mean_difference": 0.125, "mean_absolute_difference_as_percent_of_the_mean_size": 0.0, "mean_absolute_difference_in_changes_between_members_as_percent_of_their_mean_size": 0.3}}}, {"quantity": "shift from free Ta(NMe2)5's N bonded to 2 C and Ta, in eV", "methods_and_checks": ["Plane-wave PAW DFT in VASP 6.6.1, as the difference of total energies with and without a core hole, corrected on a surface for the hole's periodic images. Each functional takes the same structure, which r²SCAN+rVV10 in our DFT code relaxed, mostly from a learned potential's proposal. Each element's binding energies are tied to one measured line, so the functionals' agreement on their size shows little, and it's their changes between members that test them. The runs have a frozen core, and on our test molecules r²SCAN's 2p shifts of Al, Si, P and S were on average 6 to 7% larger than all-electron PySCF's, by up to 0.6 eV, and some metals' were off by as large a share or more. A small shift whose initial- and final-state parts nearly cancel can be off by a larger one. A member with unlike atoms of an element gives the sort that its note names. Unless the quantity names an element, that atom can be of another element from one member to the next, as the one that binds comes first. Outside metals each face has its own zero, its vacuum level, so a change of binding energy between faces includes that of their potentials, and spectra wouldn't show it as it stands. Members can differ in their site and coverage, and their own records have the known errors."], "members": [{"member": "bare β-Si₃N₄(0001)", "note": "1s of N in Ta(NMe2)5, bonded to 2 C and Ta, and to Si of the surface; the mean of 1 at 2.01 and 1 at 2.49 in r²SCAN; counted from free Ta(NMe2)5's N bonded to 2 C and Ta (the mean of 5 such atoms, at 402.88 eV in r²SCAN, which lie from 402.74 to 403.32); its sort is unchecked against measurements", "HSE06": 2.27, "PBEsol": 2.21}, {"member": "β-Si₃N₄(0001) with 6.0 NH₂ and 6.0 NH per nm²", "note": "1s of N in Ta(NMe2)5 (which has no bond to the surface), bonded to 2 C and Ta; the mean of 4 at -0.81 and 1 at -0.96 in r²SCAN; counted from free Ta(NMe2)5's N bonded to 2 C and Ta (the mean of 4 such atoms, at 402.77 eV in r²SCAN, which lie from 402.74 to 402.81) and free Ta(NMe2)5's N bonded to 2 C and Ta (the one at 403.32 eV in r²SCAN, 1.45, 1.45 and 1.98 Å from its heavy neighbours); its sort is unchecked against measurements", "r²SCAN": -0.84, "HSE06": -0.86, "PBEsol": -0.88}]}, {"quantity": "C 1s binding energy from the clean face's vacuum level, in eV", "methods_and_checks": ["Plane-wave PAW DFT in VASP 6.6.1, as the difference of total energies with and without a core hole, corrected on a surface for the hole's periodic images. Each functional takes the same structure, which r²SCAN+rVV10 in our DFT code relaxed, mostly from a learned potential's proposal. Each element's binding energies are tied to one measured line, so the functionals' agreement on their size shows little, and it's their changes between members that test them. The runs have a frozen core, and on our test molecules r²SCAN's 2p shifts of Al, Si, P and S were on average 6 to 7% larger than all-electron PySCF's, by up to 0.6 eV, and some metals' were off by as large a share or more. A small shift whose initial- and final-state parts nearly cancel can be off by a larger one. A member with unlike atoms of an element gives the sort that its note names. Unless the quantity names an element, that atom can be of another element from one member to the next, as the one that binds comes first. Outside metals each face has its own zero, its vacuum level, so a change of binding energy between faces includes that of their potentials, and spectra wouldn't show it as it stands. Members can differ in their site and coverage, and their own records have the known errors."], "members": [{"member": "bare β-Si₃N₄(0001)", "note": "1s of C in Ta(NMe2)5, bonded to 3 H and N; the mean of 1 at 290.39 and 9 at 291.61 in r²SCAN; its sort is unchecked against measurements", "r²SCAN": 291.49, "HSE06": 291.48, "PBEsol": 291.49}, {"member": "β-Si₃N₄(0001) with 6.0 NH₂ and 6.0 NH per nm²", "note": "1s of C in Ta(NMe2)5 (which has no bond to the surface), bonded to 3 H and N; its sort is unchecked against measurements", "r²SCAN": 289.95, "HSE06": 289.97, "PBEsol": 289.9}], "agreement": {"margin": 0.1, "all methods": {"on_each_member's_sign": {"agree": 2, "disagree": 0}, "on_each_pair's_order": {"agree": 1, "disagree": 0}}, "HSE06 against r²SCAN": {"on_each_member's_sign": {"agree": 2, "disagree": 0}, "on_each_pair's_order": {"agree": 1, "disagree": 0}, "mean_difference": 0.005, "mean_absolute_difference_as_percent_of_the_mean_size": 0.0, "mean_absolute_difference_in_changes_between_members_as_percent_of_their_mean_size": 1.9}, "PBEsol against r²SCAN": {"on_each_member's_sign": {"agree": 2, "disagree": 0}, "on_each_pair's_order": {"agree": 1, "disagree": 0}, "mean_difference": -0.025, "mean_absolute_difference_as_percent_of_the_mean_size": 0.0, "mean_absolute_difference_in_changes_between_members_as_percent_of_their_mean_size": 3.2}}}, {"quantity": "shift from free Ta(NMe2)5's C bonded to 3 H and N, in eV", "methods_and_checks": ["Plane-wave PAW DFT in VASP 6.6.1, as the difference of total energies with and without a core hole, corrected on a surface for the hole's periodic images. Each functional takes the same structure, which r²SCAN+rVV10 in our DFT code relaxed, mostly from a learned potential's proposal. Each element's binding energies are tied to one measured line, so the functionals' agreement on their size shows little, and it's their changes between members that test them. The runs have a frozen core, and on our test molecules r²SCAN's 2p shifts of Al, Si, P and S were on average 6 to 7% larger than all-electron PySCF's, by up to 0.6 eV, and some metals' were off by as large a share or more. A small shift whose initial- and final-state parts nearly cancel can be off by a larger one. A member with unlike atoms of an element gives the sort that its note names. Unless the quantity names an element, that atom can be of another element from one member to the next, as the one that binds comes first. Outside metals each face has its own zero, its vacuum level, so a change of binding energy between faces includes that of their potentials, and spectra wouldn't show it as it stands. Members can differ in their site and coverage, and their own records have the known errors."], "members": [{"member": "bare β-Si₃N₄(0001)", "note": "1s of C in Ta(NMe2)5, bonded to 3 H and N; the mean of 1 at -0.28 and 9 at 0.94 in r²SCAN; counted from free Ta(NMe2)5's C bonded to 3 H and N; its sort is unchecked against measurements", "r²SCAN": 0.82, "HSE06": 0.8, "PBEsol": 0.84}, {"member": "β-Si₃N₄(0001) with 6.0 NH₂ and 6.0 NH per nm²", "note": "1s of C in Ta(NMe2)5 (which has no bond to the surface), bonded to 3 H and N; counted from free Ta(NMe2)5's C bonded to 3 H and N; its sort is unchecked against measurements", "r²SCAN": -0.72, "HSE06": -0.72, "PBEsol": -0.75}], "agreement": {"margin": 0.1, "all methods": {"on_each_member's_sign": {"agree": 2, "disagree": 0}, "on_each_pair's_order": {"agree": 1, "disagree": 0}}, "HSE06 against r²SCAN": {"on_each_member's_sign": {"agree": 2, "disagree": 0}, "on_each_pair's_order": {"agree": 1, "disagree": 0}, "mean_difference": -0.01, "mean_absolute_difference_as_percent_of_the_mean_size": 1.3, "mean_absolute_difference_in_changes_between_members_as_percent_of_their_mean_size": 1.3}, "PBEsol against r²SCAN": {"on_each_member's_sign": {"agree": 2, "disagree": 0}, "on_each_pair's_order": {"agree": 1, "disagree": 0}, "mean_difference": -0.005, "mean_absolute_difference_as_percent_of_the_mean_size": 3.2, "mean_absolute_difference_in_changes_between_members_as_percent_of_their_mean_size": 3.2}}}]}